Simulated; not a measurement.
{"formula": "NiSe2", "space_group": "P-3m1", "property": "electric field gradients and quadrupole couplings", "method": {"name": "r²SCAN+rVV10", "program": "our DFT code", "known_error": "In our tests on 74 crystals, 83 quadrupole couplings of various elements lay typically 10% from the measured ones, and within 25% four times in five, though small ones can be far off."}, "notes": ["The gradients are for atoms at rest. Vzz is the tensor's principal value of largest size. A coupling is the size of eQVzz/h, for the isotope's tabulated quadrupole moment Q (Stone, IAEA, INDC(NDS)-0833, 2021).", "The gradient at Ni is less sure than the known error says. In our repeats of gradients over 0.3 × 10²¹ V/m² that passed our other checks, our DFT code's and VASP's sizes differed by over a quarter at 17 of 48 sites of Ni and 12 of 44 of Ir, against 4% of all others."], "caution": "Some of these results are doubtful; see the notes after them.", "values": {"sites": {"Ni": {"Vzz_1e21_V_per_m2": 0.81, "asymmetry": 0.0, "Vzz_axis": "along c", "isotope": "61Ni", "quadrupole_coupling_size_MHz": 3.18, "highest_NQR_line_MHz": 1.59}, "Se": {"Vzz_1e21_V_per_m2": 6.18, "asymmetry": 0.0}}}, "structure": {"cell": {"a": 3.545, "c": 4.973}, "sites": [["Ni", "1a", 0, 0, 0], ["Se", "2d", "1/3", "2/3", 0.2454]], "relaxed_in": "r²SCAN+rVV10", "starting_structure": "a calculated one from the Alexandria database"}, "ground_state": {"method": "r²SCAN+rVV10", "program": "our DFT code", "energy_above_hull_meV_per_atom": 5, "magnetic_order": "none"}, "notes_on_the_results": {"notes": ["At Ni, a coarser mesh of k-points changes the gradient by 6%.", "By Löwdin's projections, Ni's d orbitals hold 8.68 electrons, and dxy + dx²−y² − (dxz + dyz)/2 − dz² is −0.03, with z along the axis of Vzz. These counts move charge from anions to cations, so they compare only between sites with like neighbours, and to about 0.03 electron. A positive imbalance makes Vzz more positive, but uneven p orbitals, which aren't counted, often outweigh it.", "At Se, a coarser mesh of k-points may change the gradient by up to a quarter, or by 0.04 × 10²¹ V/m² where it is small.", "The remaining notes are on the crystal's structure and ground state.", "The crystal's relaxation began in space group C2/m with 3 atoms in the primitive cell, and ended within 0.03 Å of the higher symmetry of space group P-3m1.", "The crystal lies 5 meV per atom above another structure of this formula, a measured one (COD 1537617) in space group Pa-3."]}, "run_times": {"this_property": ["Our DFT code, r²SCAN+rVV10 single point with electric field gradients, 2 runs (3 atoms): 17 s (7,406 k-points) and 65 s (19,110 k-points) on 16 vCPUs (Intel Xeon).", "Our DFT code, r²SCAN+rVV10 single point (3 atoms, 3,840 k-points): 21 s on 16 vCPUs (Intel Xeon).", "Together these used 27 vCPU-minutes."]}}